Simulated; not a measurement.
{"formula": "Co3PdPt4", "space_group": "Cmmm", "property": "electric field gradients and quadrupole couplings", "method": {"name": "r²SCAN", "program": "our DFT code", "known_error": "These runs use our DFT code's usual PAW data, as the ground state did."}, "notes": ["The gradients are for atoms at rest. Vzz is the tensor's principal value of largest size. A coupling is the size of eQVzz/h, for the isotope's tabulated quadrupole moment Q (Stone, IAEA, INDC(NDS)-0833, 2021). A site's number counts its element's sites in the structure's order.", "Spin–orbit coupling is left out, which can move the gradients at and beside Pt. In our tests it moved some heavy elements' by next to nothing, and Bi's in Bi₂Se₃ by over half.", "The gradients are those of the magnetic state, whose order, uneven filling of the orbitals or slight distortion can give a site a gradient or an asymmetry that the structure's symmetry forbids. Where it makes a site's atoms differ, the largest is given. An NQR line leaves out the hyperfine field of that order, which would split it.", "The remaining notes are on the crystal's structure and ground state.", "r²SCAN puts the magnetic metals Cr, Fe and Co too low in energy beside many of their compounds, so one that has been made can seem unstable, most of all where that element is among its competing phases.", "r²SCAN can give a metal moments that are too large, or that the real one lacks, and can choose the wrong order."], "caution": "Some of these results are doubtful; see the notes after them.", "values": {"sites": {"Co1": {"Vzz_1e21_V_per_m2": -5.05, "asymmetry": 0.33, "isotope": "59Co", "quadrupole_coupling_size_MHz": 51.3, "highest_NQR_line_MHz": 10.9}, "Co2": {"Vzz_1e21_V_per_m2": -2.69, "asymmetry": 0.16, "isotope": "59Co", "quadrupole_coupling_size_MHz": 27.3, "highest_NQR_line_MHz": 5.83}, "Pd": {"Vzz_1e21_V_per_m2": -2.47, "asymmetry": 0.5, "isotope": "105Pd", "quadrupole_coupling_size_MHz": 39.5, "highest_NQR_line_MHz": 11.3}, "Pt1": {"Vzz_1e21_V_per_m2": -7.36, "asymmetry": 0.76, "Vzz_axis": "at 87° to its shortest bond (to Co)"}, "Pt2": {"Vzz_1e21_V_per_m2": -6.3, "asymmetry": 1.0}}}, "structure": {"cell": {"a": 7.576, "b": 7.731, "c": 3.806}, "sites": [["Co", "2a", 0, 0, 0], ["Co", "4j", 0, 0.2485, 0.5], ["Pd", "2b", 0.5, 0, 0], ["Pt", "4e", 0.25, 0.25, 0], ["Pt", "4h", 0.2379, 0, 0.5]], "relaxed_in": "r²SCAN", "starting_structure": "a calculated one from the Open Quantum Materials Database"}, "ground_state": {"method": "r²SCAN", "program": "our DFT code", "energy_above_hull_meV_per_atom": 19, "magnetic_order": "ferromagnetic"}, "notes_on_the_results": {"notes": ["By Löwdin's projections in our DFT code, Pt1's d orbitals hold 9.04 electrons, and dxy + dx²−y² − (dxz + dyz)/2 − dz² is +0.05, with z along the axis of Vzz; Pt2's d orbitals hold 9.03 electrons, and dxy + dx²−y² − (dxz + dyz)/2 − dz² is +0.04, with z along the axis of Vzz. These counts move charge from anions to cations, so they compare only between sites with like neighbours, and to about 0.03 electron. A positive imbalance makes Vzz more positive, but uneven p orbitals, which aren't counted, often outweigh it.", "The gradient at Pd, Pt1 and Pt2 is what is left of large parts that cancel. In our repeats of gradients over 0.3 × 10²¹ V/m² that passed our other checks, our DFT code's and VASP's sizes differed by over a quarter at 3 of 36 sites of Pd.", "At Co1, Co2 and Pd, a coarser mesh of k-points may change the gradient by up to a quarter, or by 0.04 × 10²¹ V/m² where it is small.", "We haven't compared a gradient at Pt1 and Pt2 with measurement, so the known error doesn't cover it.", "Where the asymmetry is near 1, Vzz's sign and axis say little."]}, "run_times": {"this_property": ["Our DFT code, r²SCAN single point with electric field gradients (8 atoms, 3,564 k-points, spin-polarised): 68 s on 16 vCPUs (Intel Xeon).", "Our DFT code, r²SCAN single point with electric field gradients on a coarser k-mesh as a check (8 atoms, 1,728 k-points, spin-polarised): 89 s on 16 vCPUs (Intel Xeon).", "Our DFT code, r²SCAN single point (8 atoms, 800 k-points, spin-polarised): 58 s on 16 vCPUs (AMD EPYC).", "Together these used 57 vCPU-minutes."]}}